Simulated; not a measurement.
{"formula": "MnPt3Al", "space_group": "C2/c", "property": "magnetic ground state among collinear orders", "method": {"name": "r²SCAN", "program": "dft", "known_error": "On metals of V to Ni other than oxides and halides in our tests, it told rightly whether a magnet has a net moment or is an antiferromagnet in 82 of 96, made strong magnets' net moments 14% too large on average, and gave moments to 13 of 22 that have no magnetic order. Its competing phases and elements may have used any of our builds. Put on one zero, their energies agreed within 0.13 meV per atom in nine of ten, but about one magnetic run in fifty ended in another state."}, "notes": ["The moments are spins alone, and a site's is that within a sphere whose radius is about 0.4 of its atom's shortest bond.", "A label such as Pt3 counts that element's sites, in the structure's order.", "The values with spin–orbit coupling rest on a further run, with no atom moved and the spins started along c. All the others leave it out.", "Plain r²SCAN's moments in the antiferromagnetic metals that we tested were about right where the measured ones are large, but 1 to 2 μB too high where those are about 2 μB or less. Plain r²SCAN also gives moments, small or large, to many metals that have no magnetic order."], "caution": "Some of these results are doubtful; see the notes after them.", "values": {"magnetic_order": "antiferromagnetic", "kind_of_order_is_decided_in_this_method": true, "net_moment_μB_per_formula_unit": 0.0, "site_moments_μB": {"Mn": [3.9, -3.9], "Pt3": [0.05, -0.05]}, "with_spin_orbit": {"sizes_of_spin_moments_μB": {"Mn": 3.88}}, "without_it_on_the_same_k_points": {"sizes_of_spin_moments_μB": {"Mn": 3.9}}, "list_of_orders": [{"order": "the ground state's order (spins opposed in none of the Mn–Mn pairs at 4.14 Å, all at 4.47 Å and half at 5.02 Å)", "energy_meV_per_magnetic_atom": -42}, {"order": "spins opposed in half of the Mn–Mn pairs at 4.14 Å, half at 4.47 Å and none at 5.02 Å", "energy_meV_per_magnetic_atom": -30}, {"order": "spins opposed in all of the Mn–Mn pairs at 4.14 Å, all at 4.47 Å and half at 5.02 Å", "energy_meV_per_magnetic_atom": -3.0}, {"order": "spins opposed in half of the Mn–Mn pairs at 4.14 Å, half at 4.47 Å and half at 5.02 Å", "energy_meV_per_magnetic_atom": -2.2}, {"order": "parallel spins", "energy_meV_per_magnetic_atom": 0}]}, "structure": {"cell": {"a": 4.491, "b": 14.935, "c": 4.495, "beta": 102.05}, "sites": [["Mn", "4e", 0, 0.1487, 0.25], ["Pt", "4e", 0, 0.5607, 0.25], ["Pt", "4e", 0, 0.7501, 0.25], ["Pt", "4e", 0, 0.9402, 0.25], ["Al", "4e", 0, 0.3538, 0.25]], "relaxed_in": "r²SCAN", "starting_structure": "a calculated one from the Alexandria database"}, "ground_state": {"method": "r²SCAN", "program": "dft", "energy_above_hull_meV_per_atom": 71}, "notes_on_the_results": {"notes": ["By their coarse meshes of k-points, the list's energies can be several meV off.", "Spins are parallel out to 4.14 Å, and opposed in all of the Mn–Mn pairs at 4.49 Å and in all at 4.62 Å.", "This is the lowest state found from nine collinear starts. The list's distances and energies, per Mn, are from rougher runs with fewer k-points, on the structure relaxed from parallel spins. With the two compared states relaxed and with the full k-points, this state lies 47 meV per Mn below parallel spins. The list leaves out further states, from +3.1 up.", "By our own fit to the orders' energies, the couplings compete. So a non-collinear order, which this search leaves out, is likely to be lower.", "In its magnetic order, a distortion strains the crystal by up to 0.3%, which is averaged out in the structure that is given."]}}